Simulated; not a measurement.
{"formula": "C4H3Br3N2", "space_group": "P-1", "property": "effective masses", "method": {"name": "r²SCAN+rVV10 without spin–orbit coupling or phonons, as the bare bands' conductivity masses, averaged over each edge's carriers at 300 K", "program": "The DFT code and BoltzTraP2 26.3.1"}, "notes": ["A carrier's mass is the harmonic mean over directions.", "The distance to the next band is the least at one k-point, among the states within 0.1 eV of the edge.", "A density-of-states mass gives the effective density of states at 300 K, and can lie under the conductivity mass where a band isn't parabolic.", "Values are capped at 50 mₑ. A heavier mass is only rough, and the interpolation's noise can make it far too light.", "Coordinates of k are in the reciprocal axes of the conventional cell.", "The remaining notes are on the crystal's structure and ground state.", "In a crystal of molecules, the gap in r²SCAN+rVV10 was typically 35 to 45% narrower than by G₀W₀ in our tests."], "caution": "Some of these results are doubtful; see the notes after them.", "values": {"electron_mass_mₑ": 1.5, "electron_masses_by_direction_mₑ": {"at 17° from the normal to the ab plane": 0.64, "at 12° from a": 3.0, "at 12° from b": 16}, "electron_density_of_states_mass_mₑ": 2.8, "effective_density_of_conduction_states_at_300_K_per_cm3": 1.2e+20, "conduction_bottom_at": "zone-boundary point k = (0, 0.5, 0.5)", "distance_to_the_next_conduction_band_eV": 0.07, "hole_mass_mₑ": 5.3, "hole_masses_by_direction_mₑ": {"at 20° from [110]": 2.9, "at 22° from [1−10]": 4.8, "normal to the ab plane": "over 50"}, "hole_density_of_states_mass_mₑ": 4.2, "effective_density_of_valence_states_at_300_K_per_cm3": 2.2e+20, "valence_top_at": "zone-boundary point k = (0, 0.5, 0)", "distance_to_the_next_valence_band_eV": 0.2}, "structure": {"cell": {"a": 6.775, "b": 6.987, "c": 15.949, "alpha": 78.2, "beta": 83.35, "gamma": 89.29}, "sites": [["C", "2i", 0.0223, 0.2005, 0.1035], ["C", "2i", 0.0468, 0.2659, 0.9675], ["C", "2i", 0.1683, 0.7878, 0.9175], ["C", "2i", 0.1953, 0.685, 0.6139], ["C", "2i", 0.2379, 0.4098, 0.5326], ["C", "2i", 0.2711, 0.7049, 0.4537], ["C", "2i", 0.2955, 0.5667, 0.4036], ["C", "2i", 0.3124, 0.7181, 0.0608], ["H", "2i", 0.0924, 0.8055, 0.6012], ["H", "2i", 0.1282, 0.5732, 0.6669], ["H", "2i", 0.2994, 0.825, 0.1023], ["H", "2i", 0.3339, 0.7381, 0.6302], ["H", "2i", 0.4536, 0.74, 0.0198], ["H", "2i", 0.305, 0.5698, 0.0996], ["N", "2i", 0.1517, 0.7451, 0.0066], ["N", "2i", 0.1566, 0.234, 0.0316], ["N", "2i", 0.2326, 0.6012, 0.5377], ["N", "2i", 0.2749, 0.383, 0.4531], ["Br", "2i", 0.096, 0.1423, 0.2151], ["Br", "2i", 0.148, 0.3179, 0.8514], ["Br", "2i", 0.1955, 0.2108, 0.6304], ["Br", "2i", 0.2823, 0.9759, 0.4296], ["Br", "2i", 0.3472, 0.6084, 0.284], ["Br", "2i", 0.4094, 0.8205, 0.8485]], "relaxed_in": "r²SCAN+rVV10", "starting_structure": "a measured one from the Crystallography Open Database"}, "ground_state": {"method": "r²SCAN+rVV10", "program": "dft", "energy_above_hull_meV_per_atom": 306, "magnetic_order": "none"}, "notes_on_the_results": {"notes": ["The valence band comes within 0.02 eV of its top at the zone-boundary point k = (0, 0.5, 0.5) too.", "Holes, whose edge lies at the zone-boundary point k = (0, 0.5, 0): 2.88 mₑ at 20° from [110], 4.75 at 22° from [1−10] and 330 normal to the ab plane, with a harmonic mean of 5.34. Their band comes within 0.02 eV of that edge at the zone-boundary point k = (0, 0.5, 0.5), where the gap counts as direct. Their density-of-states mass, with all bands and valleys, is 4.22 mₑ. At the edge's own wavevector, the next band lies 0.42 eV lower. Among the states within 0.1 eV of the edge, that vertical distance falls to about 0.20 eV."], "on_the_method": {"known_error": "We have no test on crystals of molecules or on bands as narrow as its holes', whose masses depend strongly on the functional, and whose real carriers often hop as small polarons."}}, "run_times": {"this_property": ["r²SCAN+rVV10 single point with band energies, 7 runs (48 atoms, 16 k-points): from 6 s (bands at 7 k-points) to 2.3 min (bands at 281 k-points) on 16 vCPUs, summing to 8.2 min.", "BoltzTraP2, band interpolation and Boltzmann transport (48 atoms, 8 bands, 557 irreducible k-points): 18 s on 4 vCPUs (AMD EPYC).", "Together these used 2.2 vCPU-hours."]}}